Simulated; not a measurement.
{"formula": "AgZnAlF6", "space_group": "P-31c", "property": "orbital make-up of the electronic states", "method": {"name": "r²SCAN, with Löwdin's projections of the states", "program": "our DFT code", "known_error": "In our tests on 61 crystals, our DFT code and VASP agreed within 0.05 eV on a centre and 1 point on a share nine times in ten, but another choice of orbitals often changes a share by 10 to 60% of itself, and typically moves a centre by 0.1 eV, or by 0.3 for an early metal's d and 0.7 for a metal's p."}, "notes": ["Our DFT code projects the states on free atoms' orbitals, made orthogonal by Löwdin's method, and our own script averages over energy, so counts and shares are approximate.", "A shell's centre is the mean energy of the middle 80% of its filled states, over all its element's atoms, and its marks are the means around their 10% and 90% points. Its count includes its share of the bonds, so a formally empty shell has one too.", "What a shell has below the lowest energy that is counted, as in the 2s bands of N, O and F, is left out, so its count can be short.", "In our tests against measurement (in arXiv:1505.05245 and arXiv:2007.11150), r²SCAN put the d states of Zn and Cd 1.6 to 3.2 eV too high.", "Energies are from the valence-band top, and states are counted down to −12 eV, or −17 for Zn 3d. A shell may have gaps between its marks, so its centre is a mean and needn't be a level. Weight in a distant band can pull a mark far out, and the centre too.", "The shares of the highest filled and the lowest empty state are means over any states that are degenerate with them. Those within 0.3 eV can differ, since a flatter band nearby can outweigh that state.", "The remaining notes are on the crystal's structure and ground state.", "r²SCAN puts Cu's and Ag's filled d levels too high, so such a compound's gap is typically 1 to 2 eV too narrow, and can close."], "caution": "Some of these results are doubtful; see the notes after them.", "values": {"filled_shells": {"Ag 4d": {"electrons_per_atom": 10.0, "centre_eV": -0.54, "lower_mark_eV": -1.6, "upper_mark_eV": -0.1}, "Zn 3d": {"electrons_per_atom": 10.0, "centre_eV": -4.64, "lower_mark_eV": -6.3, "upper_mark_eV": -2.5}, "Al 3p": {"electrons_per_atom": 0.5, "centre_eV": -5.7, "lower_mark_eV": -6.5, "upper_mark_eV": -3.6}, "F 2p": {"electrons_per_atom": 5.7, "centre_eV": -4.55, "lower_mark_eV": -6.5, "upper_mark_eV": -2.8}}, "shares_within_0.3_eV_of_the_valence_band_top_percent": {"Ag 4d": 87, "F 2p": 11, "the rest": 1}, "shares_within_0.3_eV_of_the_conduction_band_bottom_percent": {"F 2p": 3, "Al 3p": 1, "the rest": 96}, "shares_of_the_highest_filled_state_percent": {"Ag 4d": 84, "F 2p": 15, "the rest": 1}, "shares_of_the_lowest_empty_state_percent": {"F 2p": 1, "the rest": 99}}, "structure": {"cell": {"a": 5.159, "c": 10.248}, "sites": [["Ag", "2b", 0, 0, 0], ["Zn", "2c", "1/3", "2/3", 0.25], ["Al", "2d", "2/3", "1/3", 0.25], ["F", "12i", 0.0313, 0.3894, 0.6501]], "relaxed_in": "r²SCAN", "starting_structure": "a calculated one from the Alexandria database"}, "ground_state": {"method": "r²SCAN", "program": "our DFT code", "energy_above_hull_meV_per_atom": 32, "magnetic_order": "none"}, "notes_on_the_results": {"notes": ["The rest of the states lies in shells that aren't named, such as most elements' outer s, or in no orbital, as between the atoms. At the conduction-band bottom it is so large that the named shells are a poor description. Most metals' empty p shells aren't projected on, so their neighbours' counts and shares take in part of that weight."]}, "run_times": {"this_property": ["Our DFT code, r²SCAN single point with density of states (18 atoms, 108 k-points, 1,014-point k-mesh for the density of states): 16 s on 16 vCPUs (AMD EPYC)."]}}